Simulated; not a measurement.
{"series": "Responses to fields and strains: Al0.67Sc0.33N with n Y on cation sites, in a cell of 48 formula units, as a film at +3% strain", "what_changes": "the number n", "about": "These values are gathered from the members' own records, and the series may have further members that aren't given here. A pair of members is compared in the methods that have both. The methods disagree on it if two put it in opposite orders, each by more than any stated margin, and it's otherwise too close to tell if one is within that margin. Signs are counted likewise. A percentage is null where the mean size is within the margin. Agreement between methods doesn't show that they're right.", "quantities": [{"quantity": "the wurtzite phase's static permittivity along c", "methods_and_checks": ["DFT, for one domain at 0 K, from structures that the learned potential PET-MAD proposed. Each functional has its own relaxations. Against measurements, the static permittivity of stress-free cells in r²SCAN+rVV10 had errors of −35 to +15% (9 values) in AlN and its alloys."], "members": [{"member": "n = 0 (Al32Sc16N48)", "r²SCAN+rVV10": 16.32, "r²SCAN": 16.09, "PBEsol": 18.51, "LDA": 18.62}, {"member": "n = 4 (Al28Sc16Y4N48)", "r²SCAN+rVV10": 17.7, "r²SCAN": 17.42, "PBEsol": 20.51, "LDA": 20.86}, {"member": "n = 8 (Al24Sc16Y8N48)", "r²SCAN+rVV10": 20.76, "r²SCAN": 20.0, "PBEsol": 29.4, "LDA": 34.88}], "agreement": {"margin": 0.05, "all methods": {"on_each_member's_sign": {"agree": 3, "disagree": 0}, "on_each_pair's_order": {"agree": 3, "disagree": 0}}, "r²SCAN against r²SCAN+rVV10": {"on_each_member's_sign": {"agree": 3, "disagree": 0}, "on_each_pair's_order": {"agree": 3, "disagree": 0}, "mean_difference": -0.423, "mean_absolute_difference_as_percent_of_the_mean_size": 2.3, "mean_absolute_difference_in_changes_between_members_as_percent_of_their_mean_size": 11.9}, "PBEsol against r²SCAN+rVV10": {"on_each_member's_sign": {"agree": 3, "disagree": 0}, "on_each_pair's_order": {"agree": 3, "disagree": 0}, "mean_difference": 4.55, "mean_absolute_difference_as_percent_of_the_mean_size": 24.9, "mean_absolute_difference_in_changes_between_members_as_percent_of_their_mean_size": 145.3}, "LDA against r²SCAN+rVV10": {"on_each_member's_sign": {"agree": 3, "disagree": 0}, "on_each_pair's_order": {"agree": 3, "disagree": 0}, "mean_difference": 6.53, "mean_absolute_difference_as_percent_of_the_mean_size": 35.7, "mean_absolute_difference_in_changes_between_members_as_percent_of_their_mean_size": 266.2}}}, {"quantity": "the wurtzite phase's e33, in C/m²", "methods_and_checks": ["DFT, for one domain at 0 K, from structures that the learned potential PET-MAD proposed. Each functional has its own relaxations. Against measurements, the constants e of stress-free cells in r²SCAN+rVV10 had errors of −13 to +24% (14 values) in AlN and its alloys."], "members": [{"member": "n = 0 (Al32Sc16N48)", "r²SCAN+rVV10": 3.72, "r²SCAN": 3.57, "PBEsol": 4.19, "LDA": 4.47}, {"member": "n = 4 (Al28Sc16Y4N48)", "r²SCAN+rVV10": 3.78, "r²SCAN": 3.62, "PBEsol": 4.31, "LDA": 4.58}, {"member": "n = 8 (Al24Sc16Y8N48)", "r²SCAN+rVV10": 3.95, "r²SCAN": 3.75, "PBEsol": 3.11, "LDA": 4.37}], "agreement": {"margin": 0.015, "all methods": {"on_each_member's_sign": {"agree": 3, "disagree": 0}, "on_each_pair's_order": {"agree": 1, "disagree": 2}}, "r²SCAN against r²SCAN+rVV10": {"on_each_member's_sign": {"agree": 3, "disagree": 0}, "on_each_pair's_order": {"agree": 3, "disagree": 0}, "mean_difference": -0.17, "mean_absolute_difference_as_percent_of_the_mean_size": 4.5, "mean_absolute_difference_in_changes_between_members_as_percent_of_their_mean_size": 21.7}, "PBEsol against r²SCAN+rVV10": {"on_each_member's_sign": {"agree": 3, "disagree": 0}, "on_each_pair's_order": {"agree": 1, "disagree": 2}, "mean_difference": 0.0533, "mean_absolute_difference_as_percent_of_the_mean_size": 16.1, "mean_absolute_difference_in_changes_between_members_as_percent_of_their_mean_size": 595.7}, "LDA against r²SCAN+rVV10": {"on_each_member's_sign": {"agree": 3, "disagree": 0}, "on_each_pair's_order": {"agree": 1, "disagree": 2}, "mean_difference": 0.657, "mean_absolute_difference_as_percent_of_the_mean_size": 17.2, "mean_absolute_difference_in_changes_between_members_as_percent_of_their_mean_size": 165.2}}}, {"quantity": "the wurtzite phase's d33 with its plane clamped, in pm/V", "methods_and_checks": ["DFT, for one domain at 0 K, from structures that the learned potential PET-MAD proposed. Each functional has its own relaxations. Against measurements, the constants d of stress-free cells in r²SCAN+rVV10 had errors of −22 to +28% (9 values) in AlN and its alloys."], "members": [{"member": "n = 0 (Al32Sc16N48)", "r²SCAN+rVV10": 26.72, "r²SCAN": 24.74, "PBEsol": 38.61, "LDA": 42.5}, {"member": "n = 4 (Al28Sc16Y4N48)", "r²SCAN+rVV10": 28.23, "r²SCAN": 26.25, "PBEsol": 40.49, "LDA": 42.48}, {"member": "n = 8 (Al24Sc16Y8N48)", "r²SCAN+rVV10": 29.28, "r²SCAN": 27.35, "PBEsol": 26.71, "LDA": 33.1}], "agreement": {"margin": 0.05, "all methods": {"on_each_member's_sign": {"agree": 3, "disagree": 0}, "on_each_pair's_order": {"agree": 0, "disagree": 2, "too_close_to_tell": 1}}, "r²SCAN against r²SCAN+rVV10": {"on_each_member's_sign": {"agree": 3, "disagree": 0}, "on_each_pair's_order": {"agree": 3, "disagree": 0}, "mean_difference": -1.96, "mean_absolute_difference_as_percent_of_the_mean_size": 7.0, "mean_absolute_difference_in_changes_between_members_as_percent_of_their_mean_size": 2.0}, "PBEsol against r²SCAN+rVV10": {"on_each_member's_sign": {"agree": 3, "disagree": 0}, "on_each_pair's_order": {"agree": 1, "disagree": 2}, "mean_difference": 7.19, "mean_absolute_difference_as_percent_of_the_mean_size": 31.7, "mean_absolute_difference_in_changes_between_members_as_percent_of_their_mean_size": 579.3}, "LDA against r²SCAN+rVV10": {"on_each_member's_sign": {"agree": 3, "disagree": 0}, "on_each_pair's_order": {"agree": 0, "disagree": 2, "too_close_to_tell": 1}, "mean_difference": 11.3, "mean_absolute_difference_as_percent_of_the_mean_size": 40.2, "mean_absolute_difference_in_changes_between_members_as_percent_of_their_mean_size": 467.2}}}, {"quantity": "the wurtzite phase's thickness coupling kt², in %", "methods_and_checks": ["DFT, for one domain at 0 K, from structures that the learned potential PET-MAD proposed. Each functional has its own relaxations. Against measurements, the coupling of stress-free cells in r²SCAN+rVV10 had errors of −4 to +94% (7 values) in AlN and its alloys."], "members": [{"member": "n = 0 (Al32Sc16N48)", "r²SCAN+rVV10": 40.8, "r²SCAN": 38.2, "PBEsol": 49.7, "LDA": 53.5}, {"member": "n = 4 (Al28Sc16Y4N48)", "r²SCAN+rVV10": 40.5, "r²SCAN": 38.1, "PBEsol": 49.0, "LDA": 51.3}, {"member": "n = 8 (Al24Sc16Y8N48)", "r²SCAN+rVV10": 38.6, "r²SCAN": 36.6, "PBEsol": 24.2, "LDA": 31.9}], "agreement": {"margin": 0.15, "all methods": {"on_each_member's_sign": {"agree": 3, "disagree": 0}, "on_each_pair's_order": {"agree": 2, "disagree": 0, "too_close_to_tell": 1}}, "r²SCAN against r²SCAN+rVV10": {"on_each_member's_sign": {"agree": 3, "disagree": 0}, "on_each_pair's_order": {"agree": 2, "disagree": 0, "too_close_to_tell": 1}, "mean_difference": -2.33, "mean_absolute_difference_as_percent_of_the_mean_size": 5.8, "mean_absolute_difference_in_changes_between_members_as_percent_of_their_mean_size": 27.3}, "PBEsol against r²SCAN+rVV10": {"on_each_member's_sign": {"agree": 3, "disagree": 0}, "on_each_pair's_order": {"agree": 3, "disagree": 0}, "mean_difference": 1.0, "mean_absolute_difference_as_percent_of_the_mean_size": 26.5, "mean_absolute_difference_in_changes_between_members_as_percent_of_their_mean_size": 1059.1}, "LDA against r²SCAN+rVV10": {"on_each_member's_sign": {"agree": 3, "disagree": 0}, "on_each_pair's_order": {"agree": 3, "disagree": 0}, "mean_difference": 5.6, "mean_absolute_difference_as_percent_of_the_mean_size": 25.2, "mean_absolute_difference_in_changes_between_members_as_percent_of_their_mean_size": 881.8}}}, {"quantity": "the wurtzite phase's C33, in GPa", "methods_and_checks": ["DFT, for one domain at 0 K, from structures that the learned potential PET-MAD proposed. Each functional has its own relaxations. Against measurements, the stiffness of stress-free cells in r²SCAN+rVV10 had errors of −16 to +14% (19 values) in AlN and its alloys."], "members": [{"member": "n = 0 (Al32Sc16N48)", "r²SCAN+rVV10": 139.0, "r²SCAN": 144.0, "PBEsol": 109.0, "LDA": 105.0}, {"member": "n = 4 (Al28Sc16Y4N48)", "r²SCAN+rVV10": 134.0, "r²SCAN": 138.0, "PBEsol": 106.0, "LDA": 108.0}, {"member": "n = 8 (Al24Sc16Y8N48)", "r²SCAN+rVV10": 135.0, "r²SCAN": 137.0, "PBEsol": 117.0, "LDA": 132.0}], "agreement": {"margin": 1.5, "all methods": {"on_each_member's_sign": {"agree": 3, "disagree": 0}, "on_each_pair's_order": {"agree": 0, "disagree": 2, "too_close_to_tell": 1}}, "r²SCAN against r²SCAN+rVV10": {"on_each_member's_sign": {"agree": 3, "disagree": 0}, "on_each_pair's_order": {"agree": 2, "disagree": 0, "too_close_to_tell": 1}, "mean_difference": 3.67, "mean_absolute_difference_as_percent_of_the_mean_size": 2.7, "mean_absolute_difference_in_changes_between_members_as_percent_of_their_mean_size": 60.0}, "PBEsol against r²SCAN+rVV10": {"on_each_member's_sign": {"agree": 3, "disagree": 0}, "on_each_pair's_order": {"agree": 1, "disagree": 1, "too_close_to_tell": 1}, "mean_difference": -25.3, "mean_absolute_difference_as_percent_of_the_mean_size": 18.6, "mean_absolute_difference_in_changes_between_members_as_percent_of_their_mean_size": 240.0}, "LDA against r²SCAN+rVV10": {"on_each_member's_sign": {"agree": 3, "disagree": 0}, "on_each_pair's_order": {"agree": 0, "disagree": 2, "too_close_to_tell": 1}, "mean_difference": -21.0, "mean_absolute_difference_as_percent_of_the_mean_size": 15.4, "mean_absolute_difference_in_changes_between_members_as_percent_of_their_mean_size": 620.0}}}]}